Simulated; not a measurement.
{"formula": "WPd4Cu", "space_group": "Pmmm", "property": "orbital make-up of the electronic states", "method": {"name": "r²SCAN, with Löwdin's projections of the states", "program": "our DFT code", "known_error": "In our tests on 61 crystals, our DFT code and VASP agreed within 0.05 eV on a centre and 1 point on a share nine times in ten, but another choice of orbitals often changes a share by 10 to 60% of itself, and typically moves a centre by 0.1 eV, or by 0.3 for an early metal's d and 0.7 for a metal's p."}, "notes": ["Our DFT code projects the states on free atoms' orbitals, made orthogonal by Löwdin's method, and our own script averages over energy, so counts and shares are approximate.", "A shell's centre is the mean energy of the middle 80% of its filled states, over all its element's atoms, and its marks are the means around their 10% and 90% points. Its count includes its share of the bonds, so a formally empty shell has one too.", "Energies are from the Fermi level, and states are counted down to −12 eV, or −17 for W 5d. A shell may have gaps between its marks, so its centre is a mean and needn't be a level. Weight in a distant band can pull a mark far out, and the centre too.", "Densities of states are of both spins, and are converged to about 5%, except beside narrow peaks and in dips. Those at the Fermi level are averaged over about 0.1 eV, so beside a steep edge they take in its tail.", "The rest of the states lies in shells that aren't named, such as most elements' outer s, or in no orbital, as between the atoms. Most metals' empty p shells aren't projected on, so their neighbours' counts and shares take in part of that weight.", "These states are calculated without spin–orbit coupling, which would split W 5d."], "structure": {"cell": {"a": 2.746, "b": 3.921, "c": 8.044}, "sites": [["W", "1a", 0, 0, 0], ["Pd", "2q", 0, 0, 0.3338], ["Pd", "2t", 0.5, 0.5, 0.1667], ["Cu", "1h", 0.5, 0.5, 0.5]], "relaxed_in": "r²SCAN", "starting_structure": "a calculated one from the Alexandria database"}, "values": {"filled_shells": {"W 5d": {"electrons_per_atom": 4.8, "centre_eV": -3.16, "lower_mark_eV": -5.7, "upper_mark_eV": -0.5}, "Pd 4d": {"electrons_per_atom": 9.3, "centre_eV": -3.23, "lower_mark_eV": -5.4, "upper_mark_eV": -1.0}, "Cu 3d": {"electrons_per_atom": 9.8, "centre_eV": -2.26, "lower_mark_eV": -3.8, "upper_mark_eV": -1.1}}, "states_at_the_fermi_level_per_eV_per_atom": 0.52, "mean_states_per_eV_per_atom_in_ranges_from_the_fermi_level": {"−1.5 to 0 eV": 1.18, "−0.3 to 0 eV": 0.56, "0 to 0.3 eV": 0.47, "0 to 1.5 eV": 0.55}, "shares_at_the_fermi_level_percent": {"Pd 4d": 44, "W 5d": 32, "Cu 3d": 6, "the rest": 19}, "states_at_the_fermi_level_per_eV_per_atom_of_its_element": {"W 5d": 1.0, "Pd 4d": 0.34, "Cu 3d": 0.17}}, "ground_state": {"method": "r²SCAN", "program": "our DFT code", "energy_above_hull_meV_per_atom": 43, "magnetic_order": "none"}, "notes_on_the_results": {"notes": ["Within 1.5 eV of the Fermi level the density of states, per eV and atom and averaged over about 0.1 eV, is highest (1.96) at −1.00 eV. Within 1.5 eV of the Fermi level it is lowest (0.43) at +0.30 eV."]}, "run_times": {"this_property": ["Our DFT code, r²SCAN single point with density of states (6 atoms, 585 k-points, 3,264-point k-mesh for the density of states): 21 s on 16 vCPUs (AMD EPYC)."]}}